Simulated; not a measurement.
{"formula": "Ni2TiIn", "space_group": "P4/mmm", "property": "Bader charges", "method": {"name": "r²SCAN, with Bader's analysis of the density", "program": "our DFT code", "known_error": "In our tests on over 100 crystals, our DFT code's and VASP's mean charges of an element differed by 0.01 e in the median, and by about 0.3 e at most, in perchlorates, where our DFT code's match a calculation with all the electrons."}, "notes": ["A Bader charge is not an oxidation state: in a salt it's usually smaller, and in an alloy it also counts how the atoms share the space.", "Our own script averages the atoms' charges, and gives any maximum of the density on a bond between two like atoms of a non-metal or metalloid to those atoms.", "Electrons between the atoms, as in an electride, count as an atom's unless the density has a maximum there."], "caution": "The crystal's structure or ground state is in some doubt; see the notes after the results.", "values": {"mean_charges_e": {"Ni": -0.8, "Ti": 1.42, "In": 0.17}, "mean_basin_volumes_Å3": {"Ni": 14.9, "Ti": 9.5, "In": 17.9}}, "structure": {"cell": {"a": 3.071, "c": 6.068}, "sites": [["Ni", "2g", 0, 0, 0.2124], ["Ti", "1c", 0.5, 0.5, 0], ["In", "1d", 0.5, 0.5, 0.5]], "relaxed_in": "r²SCAN", "starting_structure": "a calculated one from the Open Quantum Materials Database"}, "ground_state": {"method": "r²SCAN", "program": "our DFT code", "energy_above_hull_meV_per_atom": 40, "magnetic_order": "none"}, "notes_on_the_results": {"notes": ["The remaining notes are on the crystal's structure and ground state.", "Another structure of this formula, one from the Materials Project in space group Fm-3m, lies 19 meV per atom below the crystal."]}, "run_times": {"this_property": ["Our DFT code, r²SCAN single point with Bader charges (4 atoms, 3,584 k-points): 26 s on 4 vCPUs (AMD EPYC)."]}}